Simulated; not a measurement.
{"step": "Ti(CH3)Cl3* + SiI3* → Ti(CH3)Cl2* + SiClI3*", "face": "Ti₅Si₃(0001)", "about": "Part of a network of reactions for the thermal atomic layer deposition of Ti5Si3 on itself. The slab was cut from the crystal at rev-vdW-DF2's lattice (a = 7.444, c = 5.105 Å), and is 7.7 Å thick, with its lowest 53% of atoms held and Si and Ti outermost. In rev-vdW-DF2 it had the lowest surface energy of 13 endings of 3 low-index faces that aren't polar, each in its smallest cell, at chemical potentials midway between those of the film's equilibria with its two neighbouring solids. It's a magnet in rev-vdW-DF2, with up to 0.3 μB on an atom, and the learned potentials that proposed its structures take no spin. In rev-vdW-DF2's tests of this slab with Cl, CO and an adatom, a finer k-mesh than the energies' moved an energy of adsorption by up to 0.005 eV (0.2%), and more held layers by 0.08 eV (3.8%), where the percentages are of those energies' mean size. The moments lie in the slab's held underside, and the calculated crystal has none. They vary by a few μB a cell with the method and the k-mesh, at little cost in energy. r²SCAN+rVV10 would make the clean slab a stronger magnet, and 10 meV an atom lower than without spin, but that state isn't used.", "method": "Plane-wave PAW DFT in our DFT code. rev-vdW-DF2 made the structures and vibrations, from starts that learned potentials proposed, and r²SCAN+rVV10, optB88-vdW and RPBE are single points on those structures. optB88-vdW is close kin to rev-vdW-DF2, so their agreement shows little, and RPBE has no dispersion, so it binds large fragments too weakly. A star marks what is adsorbed. Each fragment is alone in its cell on a clean face, where a film that grows is crowded and rough. Energies are electronic, with no zero-point energy unless they say so. The slab is Ti54Si36, with its lowest 48 atoms held, in a cell of 1.44 nm² by 25 Å, with a dipole correction. Its k-mesh is 2×2 shifted for structures and 3×3 shifted for energies, which are extrapolated from a Gaussian smearing of 0.2 eV. Each energy had a search for lower electronic states. rev-vdW-DF2's also tested for a magnet, and the other methods have spin only where it found one. Wavenumbers are with the slab held still, so by the reduced mass the stretch of a bond to one of its atoms is too low, by up to about half where that atom is much the lighter. Reactants and products are each at their lowest found, and apart, from runs that aren't among those timed here. For a metal complex that any cycle doses, a whole silane, H2, O2, O3 and N2O, that is only among the forms in which it lands from the gas. Atoms count as bonded within 1.22 times the sum of their covalent radii plus 0.1 Å, and hollows of different stacking aren't told apart.", "search": "The learned potential PET-MAD began 36 scans and 80 guesses with the bonds half made, and refined the lowest, which it also tried at 24 other places. Another learned potential climbed from 32 copies of the lowest tops. DFT tried 1 of the lowest paths, and a lower one may exist. Moves between sites and conformers are taken to be faster than the step. One calculator jumped between all these structures, which is the likely cause of any warning on its trajectory's energy.", "known_errors": ["Against 15 barriers of small molecules on Ru, Rh, Ir and NiAl, derived from measurements (three are those of functionals that match molecular beams, one of them RPBE), the mean absolute error was 0.41 eV (46% of the mean size) in rev-vdW-DF2, 0.50 (55%) in r²SCAN+rVV10, 0.35 (39%) in optB88-vdW and 0.16 (18%) in RPBE. On average rev-vdW-DF2 put the 7 from the gas 0.56 eV (77%) too low, the 5 splittings on the surface 0.29 eV (31%) too low and the 3 recombinations 0.28 eV (22%) too high. In rev-vdW-DF2, 29 differences between them of over 0.2 eV (0.87 on average) were 58% off, and 86% had the right sign. So rev-vdW-DF2 missed our pass mark (0.2 eV and 25%, with differences under 50% off and 85% right in sign). RPBE met it. Trends between faces are barely tested. No measured case had a halogen, a precursor or a large ligand, or was on Mo or a silicide.", "In all 26 whole reactions that were checked against tabulated enthalpies (of metal halides, carbonyls and RuO₄), all four methods put the way from the gaseous precursor to the film too far uphill, by a mean 1.6 to 1.9 eV a molecule (47% to 57% of the mean size). Their spread doesn't show this error, and how it's shared among the steps is unknown.", "A random 162 steps were searched again on PET-MAD alone, about three times as hard and from another seed. In rev-vdW-DF2 its top was over 0.1 eV lower (about 14% of a typical barrier) in 24, and that much higher in 11. Only 10 of the lower ones were converged saddles that lead to the products, and those were at most 0.5 eV lower.", "As a test of the program alone, VASP made r²SCAN+rVV10 single points on the same structures for 1099 steps of smaller fragments without spin. Its barriers differed from our DFT code's by a mean 0.004 eV (0.6% of their mean size), and by at most 0.03."], "outcome": "On the lowest proposed path DFT couldn't converge this step's saddle, so the barrier is only an estimate, which may be too high or too low. The top is no stationary point: DFT relaxed it with its reacting coordinates held where PET-MAD's path was highest, and with springs on any other bond within the adsorbate that was about to part. ", "reaction_energy_eV": {"rev-vdW-DF2": 1.6, "r²SCAN+rVV10": 1.79, "optB88-vdW": 1.52, "RPBE": 1.38, "range": "0.41 eV, 26% of their mean size (0.27 eV without RPBE)", "signs": "agree"}, "in_rev-vdW-DF2": {"apart": {"Ti(CH3)Cl3*": "Ti to 3 Si and 4 Ti; Cl to 1 Ti (×3)", "SiI3*": "I to 1 Ti (×3); Si to 3 Ti", "Ti(CH3)Cl2*": "Ti to 3 Si and 4 Ti; C to 1 Ti; Cl to 1 Ti (×2)", "SiClI3*": "I to 1 Ti (×3)"}, "at_the_top": {"bonds_to_the_slab_Å": {"Ti1–Si(s)": [2.36], "Ti1–Ti(s)": [2.93, 3.22, 3.35], "C2–Ti(s)": [2.35], "H3–Ti(s)": [2.14], "Cl6–Ti(s)": [2.46], "Cl7–Ti(s)": [2.44], "Cl8–Ti(s)": [2.45], "I9–Ti(s)": [2.82], "Si10–Ti(s)": [2.71, 2.77, 2.92], "I11–Ti(s)": [2.86]}, "own_bonds_Å": {"Ti1–C2": 2.13, "Ti1–Cl6": 2.33, "Ti1–Cl8": 2.39, "I9–Si10": 2.65, "Si10–I11": 2.65, "Si10–I12": 2.56}, "bader_charge_e": -1.72, "bader_charges_e": {"Ti1": 1.48, "C2": -0.62, "Cl6": -0.64, "Cl7": -0.64, "Cl8": -0.67, "I9": -0.38, "Si10": 0.44, "I11": -0.41, "I12": -0.35}, "work_function_eV": {"clean": 4.54, "with_it": 4.64}, "d_band_centre_of_the_bonded_atoms_when_clean_eV": 0.95, "moment_of_the_cell_μB": {"clean": 2.07, "with_it": 1.93}, "largest_move_of_a_slab_atom_Å": 0.42, "wavenumbers_cm-1": "45i 15 36 38 44 57 76 79 84 86 91 96 106 114 139 180 188 191 206 211 221 241 245 282 284 322 327 408 451 557 1193 1292 1356 2706 2869 2960"}}, "notes": ["SiClI3* is taken as it lands from the gas, with no full bond from its Si to the slab. A form with one may be much lower, and may be the one in which it lands on another face."], "doubts": ["Some of these results are doubtful; see the notes after them."], "notes_on_the_results": {"doubts": ["Ti(CH3)Cl3* has no spin in r²SCAN+rVV10, which would make the slab a stronger magnet. Its energy includes rev-vdW-DF2's change with spin less the clean slab's, of -0.03 eV.", "Ti(CH3)Cl3* had the program's warning on its electronic state: unconfirmed state.", "SiI3* has no spin in r²SCAN+rVV10, which would make the slab a stronger magnet. Its energy includes rev-vdW-DF2's change with spin less the clean slab's, of -0.01 eV.", "SiI3* had the program's warning on its electronic state: unconfirmed state.", "Ti(CH3)Cl2* has no spin in r²SCAN+rVV10, which would make the slab a stronger magnet. Its energy includes rev-vdW-DF2's change with spin less the clean slab's, of -0.03 eV.", "Ti(CH3)Cl2* had the program's warning on its electronic state: unconfirmed state.", "SiClI3* has no spin in r²SCAN+rVV10, which would make the slab a stronger magnet. Its energy includes rev-vdW-DF2's change with spin less the clean slab's, of 0.00 eV.", "SiClI3* had the program's warning on its electronic state: unconfirmed state.", "SiClI3* has a pose 1.11 eV lower in rev-vdW-DF2 that counts as broken, though its Si–I distance is only 3.16 Å, so its energy depends on where a bond is taken to end.", "The top has no spin in r²SCAN+rVV10, which would make the slab a stronger magnet. Its energy includes rev-vdW-DF2's change with spin less the clean slab's, of -0.02 eV.", "The top had the program's warning on its electronic state: unconfirmed state."]}, "run_times": ["a search for a fragment's poses with the learned potential PET-MAD (98 atoms): 937 s on 16 vCPUs (Intel Xeon).", "a search for a step's saddles with the learned potential PET-MAD (102 atoms): 4,392 s on 16 vCPUs (AMD EPYC).", "rev-vdW-DF2 search for a saddle and its ends in our DFT code, with the learned potential PET-MAD choosing the steps (102 atoms): 13,211 s on 16 vCPUs (Intel Xeon).", "rev-vdW-DF2 relaxation of a slab in our DFT code (90 atoms): 360 s on 16 vCPUs (AMD EPYC).", "rev-vdW-DF2 single point on a slab in our DFT code, with a search for lower electronic states, 4 runs (90 to 102 atoms): 38 to 9,352 s each on 16 vCPUs (AMD EPYC, Intel Xeon).", "r²SCAN+rVV10 single point on a slab in our DFT code, with a search for lower electronic states, 2 runs (90 to 102 atoms): 206 to 334 s each on 16 vCPUs (AMD EPYC, Intel Xeon).", "optB88-vdW single point on a slab in our DFT code, with a search for lower electronic states (90 atoms): 889 s on 16 vCPUs (AMD EPYC).", "RPBE single point on a slab in our DFT code, with a search for lower electronic states (90 atoms): 1,175 s on 16 vCPUs (AMD EPYC).", "searches for saddles and their ends with a learned potential, and not DFT (102 atoms): 39 s on one shared H100.", "rev-vdW-DF2 single point on a slab in our DFT code, with a search for lower electronic states (102 atoms): 1,239 s on 32 vCPUs (Intel Xeon).", "optB88-vdW single point on a slab in our DFT code, with a search for lower electronic states (102 atoms): 676 s on 32 vCPUs (AMD EPYC).", "RPBE single point on a slab in our DFT code, with a search for lower electronic states (102 atoms): 1,190 s on 32 vCPUs (Intel Xeon).", "rev-vdW-DF2 force constants of an adsorbate by finite differences in our DFT code, 2 runs (102 atoms): 1,375 to 1,967 s each on 16 vCPUs (AMD EPYC, Intel Xeon)."]}